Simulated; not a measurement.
{"formula": "Ca7Bi3N2", "space_group": "I4/mmm", "property": "electric field gradients and quadrupole couplings", "method": {"name": "r²SCAN+rVV10", "program": "dft", "known_error": "In our tests on 74 crystals, 83 quadrupole couplings of various elements lay typically 10% from the measured ones, and within 25% four times in five, though small ones can be far off."}, "notes": ["The gradients are for atoms at rest. Vzz is the tensor's principal value of largest size. A coupling is the size of eQVzz/h, for the isotope's tabulated quadrupole moment Q (Stone, IAEA, INDC(NDS)-0833, 2021, and for Bi arXiv:2503.19488). A site's number counts its element's sites in the structure's order. The gradients are calculated with harder PAW data than usual, which can change the gradients at elements other than Bi by about a tenth.", "Spin–orbit coupling is left out, which can move the gradients at and beside Bi. In our tests it moved some heavy elements' by next to nothing, and Bi's in Bi₂Se₃ by over half."], "caution": "Some of these results are doubtful; see the notes after them.", "structure": {"cell": {"a": 4.832, "c": 25.872}, "sites": [["Ca", "2a", 0, 0, 0], ["Ca", "4e", 0, 0, 0.1914], ["Ca", "8g", 0, 0.5, 0.095], ["Bi", "2b", 0, 0, 0.5], ["Bi", "4e", 0, 0, 0.3172], ["N", "4e", 0, 0, 0.0948]], "relaxed_in": "r²SCAN+rVV10", "starting_structure": "a calculated one from the Alexandria database"}, "values": {"sites": {"Ca1": {"Vzz_1e21_V_per_m2": -8.09, "asymmetry": 0.0, "isotope": "43Ca", "quadrupole_coupling_size_MHz": 7.98, "highest_NQR_line_MHz": 1.71}, "Ca2": {"Vzz_1e21_V_per_m2": -3.78, "asymmetry": 0.0, "isotope": "43Ca", "quadrupole_coupling_size_MHz": 3.73, "highest_NQR_line_MHz": 0.799}, "Ca3": {"Vzz_1e21_V_per_m2": -8.5, "asymmetry": 0.03, "isotope": "43Ca", "quadrupole_coupling_size_MHz": 8.39, "highest_NQR_line_MHz": 1.8}, "Bi1": {"Vzz_1e21_V_per_m2": 3.87, "asymmetry": 0.0, "Vzz_axis": "along c", "isotope": "209Bi", "quadrupole_coupling_size_MHz": 39.5, "highest_NQR_line_MHz": 6.58}, "Bi2": {"Vzz_1e21_V_per_m2": -12.1, "asymmetry": 0.0, "Vzz_axis": "along c (towards a neighbouring Ca)", "isotope": "209Bi", "quadrupole_coupling_size_MHz": 124, "highest_NQR_line_MHz": 20.7}, "N": {"Vzz_1e21_V_per_m2": 0.8, "asymmetry": 0.0, "isotope": "14N", "quadrupole_coupling_size_MHz": 0.398, "highest_NQR_line_MHz": 0.298}}}, "ground_state": {"method": "r²SCAN+rVV10", "program": "dft", "energy_above_hull_meV_per_atom": 29, "magnetic_order": "none"}, "notes_on_the_results": {"notes": ["At Bi1, a coarser mesh of k-points changes the gradient by 10%.", "By Löwdin's projections, Bi1's p orbital along the axis of Vzz holds 1.35 electrons, and the two across it 1.38 each on average; Bi2's p orbital along the axis of Vzz holds 1.40 electrons, and the two across it 1.36 each on average. These counts move charge from anions to cations, so they compare only between sites with like neighbours, and to about 0.03 electron. In our tests an imbalance of under 0.2 electron followed the gradient poorly.", "At Ca1, Ca2, Ca3 and N, a coarser mesh of k-points may change the gradient by up to a quarter, or by 0.04 × 10²¹ V/m² where it is small."]}, "run_times": {"this_property": ["r²SCAN+rVV10 single point with electric field gradients (12 atoms, 675 k-points, 800 eV cutoff): 29 s on 16 vCPUs (AMD EPYC).", "r²SCAN+rVV10 single point with electric field gradients (12 atoms, 288 k-points, 800 eV cutoff): 55 s on 4 vCPUs (AMD EPYC).", "r²SCAN+rVV10 single point (12 atoms, 288 k-points): 27 s on 4 vCPUs (AMD EPYC).", "Together these used 13 vCPU-minutes."]}}